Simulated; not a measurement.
{"formula": "Ti5Si2Te", "space_group": "I4/mcm", "property": "optical response and colour of a metal", "method": {"name": "r²SCAN", "program": "dft", "known_error": "In our tests on 21 metals, its reflectance near 633 nm missed the measured one by 4 percentage points in the median, but by 19 to 28 in copper, TiN and AuAl₂, and in an earlier test by 38 in VN."}, "notes": ["The spectrum is that of independent particles, without local fields or spin–orbit coupling. The free electrons' damping isn't calculated, but taken as 0.1 eV. The transitions between bands are smeared by 0.1 eV, and their lifetimes, which would smooth peaks and dips, are left out.", "A reflectance is a flat surface's at normal incidence, and the colour is that of its mirror reflection in daylight. They and ε are means over polarisations. The film is free-standing and has that mean ε, and the sunlight is AM1.5G. The sphere is far smaller than the wavelength, and a value for a range is a mean over photon energy.", "The lowest plasmon is taken as the first energy at which ε₁ rises through zero with an ε₂ under 2, or under 5 if that zero is sharp. The strongest peak of energy loss can lie far higher. Over 8 eV ε₁ often grazes zero, so the plasmon can be many eV wide, and another zero could have counted. Its energy hasn't been tested against measurement."], "values": {"unscreened_plasma_energy_of_free_electrons_eV": 2.59, "least_unscreened_plasma_energy_over_polarisations_eV": 2.42, "polarisation_of_plasmon_and_onset": "along c", "lowest_plasmon_eV": 18.77, "interband_onset_eV": null, "reflectance_percent": {"450 nm": 43, "550 nm": 50, "633 nm": 49, "650 nm": 50}, "permittivity_at_633_nm": {"ε1": 2.3, "ε2": 17}, "interband_ε2": {"0.5 eV": 52, "0.75 eV": 41, "1 eV": 34, "1.25 eV": 27, "1.5 eV": 22, "2 eV": 17, "3 eV": 13, "5 eV": 8.7}, "colour_CIELAB": {"L*": 75, "a*": -2, "b*": 5, "C*": 5}, "sunlight_absorbed_by_an_opaque_piece_percent": 47, "daylight_through_a_10_nm_film_percent": 27, "width_of_hyperbolic_range_eV": 0.0, "absorption_of_a_small_sphere_in_water_um2_per_um3": {"400 to 700 nm": 16, "700 to 1350 nm": 5.6}, "mean_interband_ε2_from_800_to_2500_nm": 34}, "structure": {"cell": {"a": 6.574, "c": 12.066}, "sites": [["Ti", "4c", 0, 0, 0], ["Ti", "16l", 0.163, 0.663, 0.1426], ["Si", "8h", 0.368, 0.868, 0], ["Te", "4a", 0, 0, 0.25]], "relaxed_in": "r²SCAN", "starting_structure": "a guess, made by putting other elements into another crystal's structure, and relaxing or resizing it with learned potentials"}, "ground_state": {"method": "r²SCAN", "program": "dft", "energy_above_hull_meV_per_atom": 0, "magnetic_order": "none"}, "notes_on_the_results": {"notes": ["The free electrons' plasma energy is 2.59 eV (2.4 across c and 2.9 along c). The plasmon is given for light polarised along c, where the crystal conducts best. That polarisation's ε₁ first rises through zero at 0.77 eV, but with an ε₂ of 31 that is too damped to count as a plasmon. The lowest zero that is sharp, or has little loss, is the plasmon at 18.77 eV.", "For light polarised along c, the ε₂ of the transitions between bands is already over 1 at 0.3 eV, the lowest energy that is looked at, so no onset is given. A clear window, in which it stays under 1 just above the plasmon, is looked for only where the plasmon lies under 5 eV.", "The absorption of a small sphere of it in water has no strong, clear peak between 0.5 and 5 eV, but rises to 45 μm² per μm³ by 5 eV. The sphere's plasmon needs ε₁ near −3.5 and a small ε₂.", "From 6.34 eV to 7.12 eV, ε₁ is negative for one polarisation and positive for another, and that is the widest of several such stretches. But to count as hyperbolic it has to be larger in size than ε₂ in both, and no such range is 0.05 eV wide. Within that stretch it comes nearest at 6.60 eV, where ε is 0.72 + 8.1i across c and −2.1 + 11i along c."]}, "run_times": {"this_property": ["r²SCAN single point with independent-particle optics (16 atoms, 245 k-points, 213 bands, k·p interpolation between the k-points): 2.5 min on 4 vCPUs (AMD EPYC)."]}}